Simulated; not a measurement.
{"formula": "Sc2Zn3Sn3", "space_group": "Pmmm", "property": "orbital make-up of the electronic states", "method": {"name": "r²SCAN, with Löwdin's projections of the states", "program": "our DFT code", "known_error": "In our tests on 61 crystals, our DFT code and VASP agreed within 0.05 eV on a centre and 1 point on a share nine times in ten, but another choice of orbitals often changes a share by 10 to 60% of itself, and typically moves a centre by 0.1 eV, or by 0.3 for an early metal's d and 0.7 for a metal's p."}, "notes": ["Our DFT code projects the states on free atoms' orbitals, made orthogonal by Löwdin's method, and our own script averages over energy, so counts and shares are approximate.", "A shell's centre is the mean energy of the middle 80% of its filled states, over all its element's atoms, and its marks are the means around their 10% and 90% points. Its count includes its share of the bonds, so a formally empty shell has one too.", "In our tests against measurement (in arXiv:1505.05245 and arXiv:2007.11150), r²SCAN put the d states of Zn and Cd 1.6 to 3.2 eV too high.", "Energies are from the Fermi level, and states are counted down to −17 eV. A shell may have gaps between its marks, so its centre is a mean and needn't be a level. Weight in a distant band can pull a mark far out, and the centre too.", "Densities of states are of both spins, and are converged to about 5%, except beside narrow peaks and in dips. Those at the Fermi level are averaged over about 0.1 eV, so beside a steep edge they take in its tail.", "The rest of the states lies in shells that aren't named, such as most elements' outer s, or in no orbital, as between the atoms. Most metals' empty p shells aren't projected on, so their neighbours' counts and shares take in part of that weight.", "The d shell of Sc is wide enough to take in part of the neighbours' states, so its weight in the filled states and at the Fermi level can be too high.", "These states are calculated without spin–orbit coupling, which would split Sn 5p.", "The remaining notes are on the crystal's structure and ground state.", "r²SCAN puts grey tin, the reference for Sn, about 0.1 eV per atom too far below white tin, the metal (against the real difference in Mehl et al., arXiv:2010.07168). So a metal's formation energy can be about 0.1 eV too high for each Sn atom, as our fit to measured intermetallics also finds, with a wide scatter. That changes its energy above the hull only where elemental Sn is a competing phase."], "structure": {"cell": {"a": 4.312, "b": 4.345, "c": 8.407}, "sites": [["Sc", "2q", 0, 0, 0.2484], ["Zn", "1e", 0, 0.5, 0], ["Zn", "2t", 0.5, 0.5, 0.2296], ["Sn", "1b", 0.5, 0, 0], ["Sn", "1d", 0.5, 0, 0.5], ["Sn", "1g", 0, 0.5, 0.5]], "relaxed_in": "r²SCAN", "starting_structure": "a calculated one from the Alexandria database"}, "values": {"filled_shells": {"Sc 3d": {"electrons_per_atom": 2.2, "centre_eV": -2.07, "lower_mark_eV": -6.0, "upper_mark_eV": -0.3}, "Zn 3d": {"electrons_per_atom": 10.0, "centre_eV": -7.69, "lower_mark_eV": -7.9, "upper_mark_eV": -7.4}, "Sn 5s": {"electrons_per_atom": 1.5, "centre_eV": -7.89, "lower_mark_eV": -10.5, "upper_mark_eV": -3.2}, "Sn 5p": {"electrons_per_atom": 3.2, "centre_eV": -3.62, "lower_mark_eV": -7.7, "upper_mark_eV": -1.1}}, "states_at_the_fermi_level_per_eV_per_atom": 0.4, "mean_states_per_eV_per_atom_in_ranges_from_the_fermi_level": {"−1.5 to 0 eV": 0.37, "−0.3 to 0 eV": 0.41, "0 to 0.3 eV": 0.4, "0 to 1.5 eV": 0.5}, "shares_at_the_fermi_level_percent": {"Sc 3d": 43, "Sn 5p": 24, "Sn 5s": 7, "Zn 3d": 1, "the rest": 26}, "states_at_the_fermi_level_per_eV_per_atom_of_its_element": {"Sc 3d": 0.69, "Zn 3d": 0.008, "Sn 5s": 0.072, "Sn 5p": 0.25}}, "ground_state": {"method": "r²SCAN", "program": "our DFT code", "energy_above_hull_meV_per_atom": 68, "magnetic_order": "none"}, "notes_on_the_results": {"notes": ["Within 1.5 eV of the Fermi level the density of states, per eV and atom and averaged over about 0.1 eV, is highest (0.73) at the upper end of that range. Within 1.5 eV of the Fermi level it is lowest (0.26) at −0.75 eV."]}, "run_times": {"this_property": ["Our DFT code, r²SCAN single point with density of states (8 atoms, 320 k-points, 1,800-point k-mesh for the density of states): 21 s on 16 vCPUs (AMD EPYC)."]}}